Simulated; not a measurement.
{"formula": "Sr3ScNb2O9", "space_group": "P-3m1", "property": "optical response and colour of a metal", "method": {"name": "r²SCAN", "program": "dft", "known_error": "In our tests on 21 metals, its reflectance near 633 nm missed the measured one by 4 percentage points in the median, but by 19 to 28 in copper, TiN and AuAl₂, and in an earlier test by 38 in VN."}, "notes": ["The spectrum is that of independent particles, without local fields or spin–orbit coupling. The free electrons' damping isn't calculated, but taken as 0.1 eV. The transitions between bands are smeared by 0.1 eV, and their lifetimes, which would smooth peaks and dips, are left out.", "A reflectance is a flat surface's at normal incidence, and the colour is that of its mirror reflection in daylight. They and ε are means over polarisations. The film is free-standing and has that mean ε, and the sunlight is AM1.5G. The sphere is far smaller than the wavelength, and a value for a range is a mean over photon energy. The dip is the lowest clear local minimum from 390 to 750 nm, and its place is only rough.", "Correlation, which makes the electrons of a narrow d band heavier, is left out, so the real plasma energies are probably lower.", "The lowest plasmon is taken as the first energy at which ε₁ rises through zero with an ε₂ under 2, or under 5 if that zero is sharp. The strongest peak of energy loss can lie far higher."], "values": {"unscreened_plasma_energy_of_free_electrons_eV": 2.85, "least_unscreened_plasma_energy_over_polarisations_eV": 2.74, "polarisation_of_plasmon_and_onset": "none, as they are those of the mean ε", "lowest_plasmon_eV": 1.29, "interband_onset_eV": null, "width_of_clear_window_above_plasmon_eV": 3.14, "reflectance_percent": {"450 nm": 10, "550 nm": 6, "633 nm": 4, "650 nm": 4}, "permittivity_at_633_nm": {"ε1": 2.0, "ε2": 0.46}, "dip_in_reflectance": {"wavelength_nm": 650, "reflectance_percent": 4}, "interband_ε2": {"0.5 eV": 0.5, "0.75 eV": 0.12, "1 eV": 0.05, "1.25 eV": 0.22, "1.5 eV": 0.74, "2 eV": 0.28, "3 eV": 0.1, "5 eV": 3.6}, "colour_CIELAB": {"L*": 30, "a*": -4, "b*": -13, "C*": 14}, "sunlight_absorbed_by_an_opaque_piece_percent": 73, "daylight_through_a_10_nm_film_percent": 97, "width_of_hyperbolic_range_eV": 0.03, "absorption_of_a_small_sphere_in_water_um2_per_um3": {"400 to 700 nm": 1.5, "700 to 1350 nm": 22}, "mean_interband_ε2_from_800_to_2500_nm": 0.26}, "structure": {"cell": {"a": 5.721, "c": 7.002}, "sites": [["Sr", "1a", 0, 0, 0], ["Sr", "2d", "1/3", "2/3", 0.3381], ["Sc", "1b", 0, 0, 0.5], ["Nb", "2d", "1/3", "2/3", 0.8308], ["O", "3e", 0.5, 0, 0], ["O", "6i", 0.1699, 0.8301, 0.6719]], "relaxed_in": "r²SCAN", "starting_structure": "a calculated one from the Alexandria database"}, "ground_state": {"method": "r²SCAN", "program": "dft", "energy_above_hull_meV_per_atom": 21, "magnetic_order": "none"}, "notes_on_the_results": {"notes": ["The free electrons' plasma energy is 2.85 eV (2.9 across c and 2.7 along c). With the transitions between bands, the lowest plasmon lies at 1.29 eV, where the mean ε₁ rises through zero and ε₂, with the free electrons' part, is 0.69. By axis, the lowest plasmons are: 1.37 eV across c and 1.18 eV along c.", "Up to 8 eV, the mean ε₂ of the transitions between bands has local peaks of 0.77 at 1.6 eV, 0.27 at 2.7 eV and 6.4 at 5.7 eV. It is already over 1 at 0.3 eV, the lowest energy that is looked at, so no onset is given. But it falls under 1 higher up. Counting only energies below 5 eV, it stays there longest from 0.42 eV, and that stretch ends at 4.44 eV. It stays under 1 from the plasmon up to 4.44 eV, which is a clear window of 3.14 eV.", "Between 0.5 and 5 eV, a small sphere of it in water absorbs with its most prominent peak at 1.05 eV, where its cross-section for each volume is 105 μm² per μm³ and ε is −3.5 + 0.76i for the polarisation that absorbs most. The sphere's plasmon needs ε₁ near −3.5 and a small ε₂.", "From 1.18 eV to 1.36 eV, ε₁ is negative for one polarisation and positive for another. But to count as hyperbolic it has to be larger in size than ε₂ in both, and no such range is 0.05 eV wide. Within that stretch it comes nearest at 1.29 eV, where ε is −0.60 + 0.52i across c and 1.2 + 1.0i along c.", "The remaining notes are on the crystal's structure and ground state.", "The ground state's Fermi level lies about 0.5 eV above a gap of about 3.1 eV, with 1 electron between them for every 15 atoms."]}, "run_times": {"this_property": ["r²SCAN single point with independent-particle optics (15 atoms, 288 k-points, 156 bands, k·p interpolation between the k-points): 80 s on 4 vCPUs (AMD EPYC)."]}}